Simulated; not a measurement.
{"formula": "Sn(SO3)2", "space_group": "P2_1/c", "property": "point defect", "of": {"defect": "Sb on Sn's site"}, "method": {"name": "HSE06 supercell at one k-point, with the atoms held where r²SCAN left them after a search in PBEsol, and corrected for its size", "program": "VASP 6.6.1, with our DFT code for the band gap and the permittivities, and pydefect 0.10.1 for the correction"}, "notes": ["Charges from +1 to −1 were calculated, in a supercell of 72 atoms whose images lie 10.0 Å apart. There, at one mean-value k-point, away from Γ, VASP relaxed eleven defect structures with PBEsol, and then, with r²SCAN, the best at each charge that the defect held. A relaxation stops, often at its first step in the second functional, once it is predicted to gain under 4 meV more in the first or 8 meV in the second, and that gain is counted. One that runs out of steps may have up to 50 meV left. The size correction (after Kumagai and Oba) uses a static permittivity of 5.1 to 9.1 by axis.", "VASP then ran HSE06 on three of the defect's structures and on the perfect cell, with the atoms held. Those are the states that were stable in r²SCAN or might become so, and the hybrid hasn't tested any other charge. The valence-band top is the perfect cell's highest level, moved by r²SCAN's step from its k-point to the true top, and the gap of 4.4 eV is HSE06's by our DFT code. These values leave out spin–orbit coupling, which hardly changes the ground state's gap.", "Only the nearest neighbours are listed, so longer bonds may be left out.", "The remaining notes are on the crystal's structure and ground state.", "The gap in r²SCAN is typically 20 to 30% too narrow, by our tests."], "caution": "Some of these results are doubtful; see the notes after them.", "values": {"host_band_gap_eV": 4.38, "stable_charges": [1, -1], "transition_levels": [{"charges": "+1/-1", "above_valence_band_eV": 2.35, "below_conduction_band_eV": 2.03}]}, "structure": {"cell": {"a": 4.734, "b": 8.421, "c": 7.083, "beta": 114}, "sites": [["Sn", "2a", 0, 0, 0], ["S", "4e", 0.3432, 0.1589, 0.7092], ["O", "4e", 0.0859, 0.0769, 0.7522], ["O", "4e", 0.2746, 0.1619, 0.2107], ["O", "4e", 0.3693, 0.6511, 0.581]], "relaxed_in": "r²SCAN", "starting_structure": "a guess, made by putting other elements into another crystal's structure, and relaxing or resizing it with learned potentials"}, "ground_state": {"method": "r²SCAN", "program": "our DFT code", "energy_above_hull_meV_per_atom": 53, "magnetic_order": "none"}, "notes_on_the_results": {"notes": ["As the Fermi level rises through the gap, the defect's charge goes from +1 to −1. (+1/−1) lies 2.35 eV above the valence-band top and 2.03 eV below the conduction-band bottom. It takes more than one electron at once (negative U), and there the charge 0 lies 0.18 eV higher.", "Counting from the valence-band top, the study from r²SCAN's energies, in the same gap, has (+1/−1) at 2.38 eV.", "At a charge of +1, it has 6 O at 1.99 Å, where Sn had 6 O at 2.05 Å. At a charge of −1, it has 6 O at 2.13 to 2.55 Å, where Sn had 6 O at 2.05 Å, and one O atom has moved 0.7 Å away from the defect's site.", "HSE06 often makes so wide a gap too narrow, by a few tenths of an eV or, in the widest, by over 2 eV, so levels may lie further from one edge or both than is given, and one just inside the true gap may be missed."], "on_the_method": {"known_error": "Twenty donors' levels were 0.13 eV from measured ones on average, but the eight deeper than 0.1 eV were 0.3 off and the worst 1.2."}}, "run_times": {"this_property": ["Our DFT code, r²SCAN single point (18 atoms, 40 k-points): 17 s on 4 vCPUs (Intel Xeon).", "Our DFT code, HSE06 single point with band energies (18 atoms, 24 k-points, bands at 2 k-points): 40 s on 16 vCPUs (AMD EPYC).", "Our DFT code, r²SCAN single point with band energies (18 atoms, 72 k-points, bands at 4 k-points): 32 s on 4 vCPUs (Intel Xeon).", "Our DFT code, r²SCAN DFPT Γ-point phonons, permittivity and Born charges with their ground state (18 atoms, 40 k-points, further k-points of its own for the field's response): 29 s on 16 vCPUs (AMD EPYC).", "pydefect, finite-size charge corrections, 12 runs: 2 to 4 s each on 4 vCPUs (AMD EPYC), summing to 36 s.", "Its runs, timed or not, include those on the perfect crystal, and the semilocal search for the defect's structures."]}}